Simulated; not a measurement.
{"formula": "AgAlP2S6", "space_group": "Fdd2", "property": "point defect", "of": {"defect": "N on S's site", "site": ["S", "16b", 0.0205, 0.2442, 0.5043]}, "method": {"name": "HSE06 supercell at one k-point, with the atoms held where r²SCAN left them after a search in PBEsol, and corrected for its size", "program": "VASP 6.6.1, with our DFT code for the band gap and the permittivities, and pydefect 0.10.1 for the correction", "known_error": "Only two deep acceptors' levels were checked, which were 0.06 and 0.13 eV deeper than measured; it binds localised holes less deeply than our study in r²SCAN, by up to 2 eV in the widest gaps."}, "notes": ["Charges from +1 to −1 were calculated, in a supercell of 60 atoms whose images lie 10.8 Å apart. There, at one mean-value k-point, away from Γ, VASP relaxed twelve defect structures with PBEsol, and then, with r²SCAN, the best at each charge that the defect held. A relaxation stops, often at its first step in the second functional, once it is predicted to gain under 4 meV more in the first or 8 meV in the second, and that gain is counted. One that runs out of steps may have up to 50 meV left. The size correction (after Kumagai and Oba) uses a static permittivity of 7.4 to 12.9 by axis. Of three sites it is on the one that is lowest at a charge of −1, by 0.04 and 0.11 eV in PBEsol. Its other charges were started only there, and on another site its levels may differ.", "Only the nearest neighbours are listed, so longer bonds may be left out.", "The remaining notes are on the crystal's structure and ground state.", "r²SCAN puts Cu's and Ag's filled d levels too high, so such a compound's gap is typically 0.6 to 1.1 eV too narrow, and can close."], "caution": "Some of these results are doubtful; see the notes after them.", "structure": {"cell": {"a": 7.941, "b": 10.835, "c": 20.786}, "sites": [["Ag", "8a", 0, 0, 0], ["Al", "8a", 0, 0, 0.3304], ["P", "16b", 0.1132, 0.4408, 0.671], ["S", "16b", 0.0054, 0.2762, 0.8421], ["S", "16b", 0.0205, 0.2442, 0.5043], ["S", "16b", 0.0297, 0.265, 0.6643]], "relaxed_in": "r²SCAN", "starting_structure": "a guess, made by putting other elements into another crystal's structure, and relaxing or resizing it with learned potentials"}, "values": {"host_band_gap_eV": 3.16, "stable_charges": null, "transition_levels": [{"charges": "+1/-1", "above_valence_band_eV": null, "below_conduction_band_eV": null}]}, "ground_state": {"method": "r²SCAN", "program": "our DFT code", "energy_above_hull_meV_per_atom": 0, "magnetic_order": "none"}, "notes_on_the_results": {"notes": ["VASP then ran HSE06 on three of the defect's structures and on the perfect cell, with the atoms held. Those are the states that were stable in r²SCAN or might become so, and the hybrid hasn't tested any other charge. The valence-band top is the perfect cell's highest level, moved by r²SCAN's step from its k-point to the true top, and the gap of 3.2 eV is HSE06's by our DFT code.", "As the Fermi level rises through the gap, the defect's charge seems to go from +1 to −1. (+1/−1) isn't settled: at a charge of 0, the study in r²SCAN, with self-interaction taken out, traps its hole, and the hybrid binds it less than that study does, and by under 0.6 eV if at all, on a structure from that study. Whatever that state's energy, the charges +1 and −1 cross 0.49 eV above the valence-band top and 2.67 eV below the conduction-band bottom, so the acceptor level is at least that deep. The charge of +1 may not be stable at all, since the state at a charge of 0 may lie lower.", "Counting from the valence-band top, the study from r²SCAN's energies, in the same gap, has (+1/0) unsettled at 0.34 eV; (0/−1) at 0.76 eV. That study's energy at a charge of 0 isn't plain r²SCAN's, whose self-interaction tends to spread a carrier. The trapped hole's energy is taken from its orbital, as calculated in the same structure without that carrier.", "At a charge of −1, it has 1 P at 1.58 Å and 1 Al at 1.86 Å, where S had 1 P at 2.05 Å and 1 Al at 2.41 Å, and lies 0.3 Å off the site, and one Ag atom has moved 1.4 Å off its site. At a charge of +1, it has 1 P at 1.53 Å and 1 Al at 1.90 Å, where S had 1 P at 2.05 Å and 1 Al at 2.41 Å, and lies 0.4 Å off the site, and one Ag atom has moved 1.2 Å off its site.", "With self-interaction taken out, the study in r²SCAN traps a hole 0.76 eV from the valence-band top, at a charge of 0. Methods can differ by half an eV or more on such a carrier, even on one structure.", "These further numbers aren't settled. A state at a charge of 0 isn't counted, since a carrier is bound less than in r²SCAN with its self-interaction taken out. If it is counted, then by HSE06's own states, at +1, 0 and −1, the metastable (0/−1) lies 0.46 eV above the valence-band top.", "HSE06 often makes so wide a gap too narrow, by a few tenths of an eV or, in the widest, by over 2 eV, so levels may lie further from one edge or both than is given, and one just inside the true gap may be missed.", "The remaining notes are on the crystal's structure and ground state.", "Only estimates put some other structures of this formula higher, so one may still be lower. They rest on stored DFT results in our DFT code's r²SCAN+rVV10, shifted by a fit to the scale of our DFT code's r²SCAN. Only the shift depends on structures that a learned potential relaxed."]}, "run_times": {"this_property": ["Our DFT code, r²SCAN single point (20 atoms, 32 k-points): 20 s on 4 vCPUs (Intel Xeon).", "Our DFT code, HSE06 single point with band energies (20 atoms, 32 k-points, bands at 1 k-point): 3.0 min on 16 vCPUs (Intel Xeon).", "Our DFT code, r²SCAN single point with band energies (20 atoms, 63 k-points, bands at 4 k-points): 21 s on 4 vCPUs (Intel Xeon).", "Our DFT code, r²SCAN DFPT Γ-point phonons, permittivity and Born charges with their ground state (20 atoms, 32 k-points, further k-points of its own for the field's response): 69 s on 16 vCPUs (Intel Xeon).", "pydefect, finite-size charge corrections, 30 runs: 2 to 5 s each on 4 vCPUs (AMD EPYC), summing to 82 s.", "Its runs, timed or not, include those on the perfect crystal, and the semilocal search for the defect's structures."]}}